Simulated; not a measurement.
{"title": "A matched pair for the selective deposition of As-doped Si: AsH₃, with no inhibitor, on H-terminated Ge and on SiO₂", "precursor": "AsH₃ [arsine]", "series": ["Selective deposition: AsH₃ [arsine], with no inhibitor, on two surfaces. The first is each member in turn, and the second is amorphous SiO₂ with 4.1 OH per nm²", "Selective deposition: each precursor, with no inhibitor, on two surfaces. The first is Ge(100)-(2×1), with one H on each dimer atom, and the second is amorphous SiO₂ with 4.1 OH per nm²"], "method": "Plane-wave PAW DFT, on periodic slabs. Learned potentials quenched any glass and proposed the poses and paths, and r²SCAN+rVV10 refined the lowest, so it gives the structures, bond lengths and charges. The other functionals' energies are single points on those structures, with hybrids only where the slab has a gap. A lower pose or path may exist, and only a few sorts of first reaction were searched.", "known_errors": "Such calculations failed our test of whether they predict a measured selectivity. A kinetic rule, which we fixed beforehand, turned their energies into a call of growth on one surface, on the other, or with no selectivity. It was right for 22 of 50 published cases (44%), where always saying “no selectivity” is right for 25. Of the 25 selective cases it got 6 and had 3 backwards, and it called 9 of the other 25 selective. Where all the functionals agreed it was right for 19 of 38. On 24 further cases it got 11, as does that same guess. This tests the slabs, the energies and that rule together, and says nothing of any one energy's accuracy. The simpler comparisons of rates that are given here weren't tested themselves, and neither they nor the methods' agreement should be read as a forecast of whether or where a film grows. Each surface is one small, ideal patch, which is taken to stay as it is. A rate is that of the most reactive site that was found, however scarce, so a face with few such sites can seem as reactive as one with many. Steps, grain boundaries, dirt, later reactions, the precursor's decomposition in the gas and the growth of nuclei are left out, so a ratio of first steps' rates isn't a film's selectivity. This method's transition states missed our check against measurements: r²SCAN+rVV10 put 18 of 19, mostly of small molecules on silicon and metals, lower against the gas than experiments do, and was off by 0.38 eV on average (76% of their mean size, or 3.7 decades in a rate at 250 °C), and rev-vdW-DF2 by 0.30 eV (59%). A second check judged r²SCAN+rVV10's mean errors by pass marks that we fixed beforehand. Its measurements are mostly of small molecules, and its desorptions mostly of weakly bound ones, near 200 K. The 55 free-energy barriers to desorption from metals were 22% off, mostly too high, which passes, but is no better than guessing one value for all (rev-vdW-DF2 was 30% off, mostly too low, and misses). Without Au and Ag r²SCAN+rVV10's error is 32%, which would miss. The 31 on bare oxides and graphite were 18% off, which passes (rev-vdW-DF2 was 29% off, and misses). The 20 prefactors of desorption were 1.5 decades off, mostly too high, which only just passes, but is no better than guessing one value for all. The 16 free-energy barriers to a first reaction on metals were 26% off, mostly too low, which misses (rev-vdW-DF2 was 26% off, mostly too low, and misses). The 14 free-energy barriers to a layer's decomposition on metals were 51% off, mostly too high, which misses, and is no better than guessing one value for all (rev-vdW-DF2 was 50% off, and misses). The worst was four times too high, in a perfect layer that left its fragments no free site, and 3 more layers gave no value. The 10 chances that a precursor reacts at a collision were 4.2 decades off, too high in 8, which misses, and is no better than guessing one value for all (rev-vdW-DF2 was 4.0 decades off, too high in 8, and misses). About half of those references are our estimates from the dose that saturates a face, whereas the calculation is for its best site. The 12 chances that H₂ or CH₄ reacts at a collision with a metal were 1.6 decades off, too high in 12, which passes (rev-vdW-DF2 was 1.0 decades off, too high in 10, and passes). The 43 full layers' densities were 27% off, which misses. On metals the outcome was right for 42 of 43 molecules that react on heating, and 18 of 27 that leave whole, which misses. Another 5 of its slowest cases hadn't ended. No rate was checked for a precursor of Mo, Ru or Hf, on a native oxide, or for any precursor on a layer. Our H-terminated Ge(100) is taken to keep all its H, but a dimer's loss of H₂ costs only 1.3 eV on average in r²SCAN+rVV10. So a hot face has some bare dimers, whose reactions are left out, and can outweigh those that are given. The SiO₂ slab isn't in its lowest form. The values here count from the slab as it was prepared, unless they say otherwise.", "definitions": "Energies are electronic ones, in eV, with no zero-point term. A binding energy, a top and a reaction energy count from the surface and the molecule apart, and are negative where they lie lower. A reaction's top is its highest saddle, or what stands in for one, and its products may lie higher still. Its barrier is that top above the whole molecule's bound state, as it's given. No barrier was searched between that state and the gas or a path's start, so the desorption barrier is taken as the binding's size. A reaction's values are those of the site where its path was followed, and its product may lie lower at another. A table of the fastest reaction's rates takes each method's own fastest at each temperature. A star marks what is bound to the surface, and ·H a molecule or ligand that has taken up a hydrogen.", "rates": {"about": "Rates are by transition-state theory, from each named method's energies on r²SCAN+rVV10's structures, with a value for each temperature. The spread is the range of the methods' logarithms. rev-vdW-DF2 and optB88-vdW are close kin, so their agreement shows little. Gases are ideal, with their translation, rigid rotation, symmetry number and spin. Calculated vibrations are r²SCAN+rVV10's harmonic ones, of the whole molecule and of the surface's light atoms that it engages. A small imaginary one counts as real, and any under 50 cm⁻¹ is raised to that. Estimated vibrations come from a rule of ours, which turns a gas's rigid motions into soft vibrations and is fitted to calculated ones, so their prefactors are only typical ones. On 919 calculated states, most of them outside that fit, it misses the free energy's thermal part by 12% on average (about 13-fold in a rate at 280 °C), and by far more with bulky ligands, so it's shifted to match a like calculated state where there is one. Every site is taken to cover 0.2 nm², to match the calculated one, to ignore its neighbours and to trap each molecule that strikes it while it's empty. Desorption follows from that by detailed balance. “At once” marks a constant over kT/h, about 10¹³ s⁻¹, where this theory fails and no spread is given. A reaction's rate is how fast an unreacted site is converted for good, if that were its only reaction. A product can fall back until its by-product leaves, or until a further step uses it up, which is assumed to take a second. Only the time that a site spends unreacted is counted, so a rate can exceed that step's. The rate includes the wait for a molecule, so it can't exceed the collisions, and methods that all reach that limit may still differ on the barrier. Tunnelling, other conformers and a weakly bound molecule's free gliding are left out, so the spread isn't the whole error. These are single steps on an ideal face, and not rates of growth.", "celsius": [400, 500, 600], "pressures_Pa": {"precursor": 10}}, "surfaces": {"H-terminated Ge": {"is": "Ge(100)-(2×1), with one H on each dimer atom", "slab's_band_edges_from_the_vacuum_eV": {"r²SCAN+rVV10": {"highest_filled": -4.93, "lowest_empty": -3.54}, "HSE06-D3(BJ)": {"highest_filled": -5.11, "lowest_empty": -3.32}}}, "SiO₂": {"is": "amorphous SiO₂ with 4.1 OH per nm²", "note": "This is one patch of 1.5 nm² of one glass, whose sites differ from each other and from other patches'. It has strained small rings, and hollows about 5 Å deep.", "slab's_band_edges_from_the_vacuum_eV": {"r²SCAN+rVV10": {"highest_filled": -8.15, "lowest_empty": -1.93}, "HSE06-D3(BJ)": {"highest_filled": -9.09, "lowest_empty": -1.75}}}}, "precursor_on_the_clean_surfaces": {"H-terminated Ge": {"cell": "1.28 nm², 80 atoms before the gas, 2×2 k-points and 510 eV", "whole_molecule": {"held_by": "no bond or hydrogen bond, going by distances", "shortest_distances_Å": {"its As to the face's H": 2.96}, "binding_energy_eV": {"r²SCAN+rVV10": -0.22, "rev-vdW-DF2": -0.19, "optB88-vdW": -0.26, "HSE06-D3(BJ)": -0.36, "ωB97M-V": -0.31, "spread": "0.17 eV (77%)"}, "vibrations": "calculated", "desorption": {"log10_rate_constant_per_second": {"r²SCAN+rVV10": ["at once", "at once", "at once"], "rev-vdW-DF2": ["at once", "at once", "at once"], "optB88-vdW": ["at once", "at once", "at once"], "HSE06-D3(BJ)": [12.5, 12.7, 12.9], "ωB97M-V": [12.9, 13.1, 13.2]}}}, "fastest_reaction_by_r²SCAN+rVV10_at_500_C": {"equation": "Ge–H* + AsH₃ → Ge–AsH₂* + H₂", "doubts": ["Some of these results are doubtful; see the notes after them."], "sort": "exchange of its H with the face's Ge–H", "lengths_at_its_top_Å": {"Ge–H, parting": 1.94, "As–H, parting": 1.9, "H–H, forming": 0.89, "As–Ge, forming": 3.04}, "barrier_eV": {"r²SCAN+rVV10": 1.86, "rev-vdW-DF2": 1.61, "optB88-vdW": 1.64, "HSE06-D3(BJ)": 1.98, "ωB97M-V": 2.4, "spread": "0.79 eV (42%)"}, "top_eV": {"r²SCAN+rVV10": 1.63, "rev-vdW-DF2": 1.42, "optB88-vdW": 1.38, "HSE06-D3(BJ)": 1.62, "ωB97M-V": 2.1, "spread": "0.72 eV (44%)"}, "reaction_energy_with_the_by_product_in_the_gas_eV": {"r²SCAN+rVV10": -0.51, "rev-vdW-DF2": -0.56, "optB88-vdW": -0.62, "HSE06-D3(BJ)": -0.61, "ωB97M-V": -0.45, "spread": "0.17 eV (33%)"}, "desorption_barrier_of_the_by_product_eV": {"r²SCAN+rVV10": 0.04, "rev-vdW-DF2": 0.02, "optB88-vdW": 0.05, "HSE06-D3(BJ)": 0.07, "ωB97M-V": 0.08, "spread": "0.06 eV"}, "vibrations": "calculated", "log10_prefactor_per_second_at_500_C": 12.3, "notes_on_the_results": {"doubts": ["Another proposed path, which might be lower, came to nothing in DFT."]}}, "log10_rate_of_the_fastest_reaction_per_site_per_second": {"r²SCAN+rVV10": [-10.4, -8.8, -7.5], "rev-vdW-DF2": [-8.9, -7.4, -6.3], "optB88-vdW": [-8.5, -7.1, -6.0], "HSE06-D3(BJ)": [-10.3, -8.7, -7.4], "ωB97M-V": [-13.9, -11.8, -10.2], "spread": [5.4, 4.7, 4.2]}, "other_reactions": [{"equation": "AsH₃ → AsH₂* + H*", "r²SCAN+rVV10": {"top_eV": 1.76, "reaction_energy_eV": 0.34}, "notes_on_the_results": {"doubts": ["At 500 °C its product mostly falls back."]}}]}, "SiO₂": {"cell": "1.45 nm², 101 atoms before the gas, 1×1 k-points and 540 eV", "whole_molecule": {"held_by": "1 hydrogen bond between its As and the face's H", "shortest_distances_Å": {"its As to the face's H": 2.42}, "bader_charge_of_the_bound_molecule_e": 0.06, "binding_energy_eV": {"r²SCAN+rVV10": -0.42, "rev-vdW-DF2": -0.4, "optB88-vdW": -0.5, "HSE06-D3(BJ)": -0.53, "ωB97M-V": -0.43, "spread": "0.13 eV (31%)"}, "vibrations": "calculated", "desorption": {"log10_prefactor_per_second_at_500_C": 14.2, "log10_rate_constant_per_second": {"r²SCAN+rVV10": [12.3, 12.6, 12.7], "rev-vdW-DF2": [12.5, 12.7, 12.9], "optB88-vdW": [11.8, 12.1, 12.3], "HSE06-D3(BJ)": [11.5, 11.8, 12.1], "ωB97M-V": [12.3, 12.6, 12.7], "spread": [1.0, 0.9, 0.8]}}}, "fastest_reaction_by_r²SCAN+rVV10_at_500_C": {"equation": "O–H* + AsH₃ → O–AsH₂* + H₂", "sort": "exchange of its H with the face's O–H", "lengths_at_its_top_Å": {"O–H, parting": 1.68, "As–H, parting": 1.89, "H–H, forming": 0.82, "As–O, forming": 2.27}, "barrier_eV": {"r²SCAN+rVV10": 2.7, "rev-vdW-DF2": 2.47, "optB88-vdW": 2.46, "HSE06-D3(BJ)": 2.79, "ωB97M-V": 2.77, "spread": "0.33 eV (12%)"}, "top_eV": {"r²SCAN+rVV10": 2.28, "rev-vdW-DF2": 2.07, "optB88-vdW": 1.96, "HSE06-D3(BJ)": 2.26, "ωB97M-V": 2.34, "spread": "0.38 eV (17%)"}, "reaction_energy_with_the_by_product_in_the_gas_eV": {"r²SCAN+rVV10": 0.31, "rev-vdW-DF2": 0.24, "optB88-vdW": 0.11, "HSE06-D3(BJ)": 0.31, "ωB97M-V": 0.28, "spread": "0.20 eV (65%)"}, "desorption_barrier_of_the_by_product_eV": {"r²SCAN+rVV10": 0.09, "rev-vdW-DF2": 0.08, "optB88-vdW": 0.1, "HSE06-D3(BJ)": 0.11, "ωB97M-V": 0.09, "spread": "0.03 eV"}, "vibrations": "calculated and estimated", "log10_prefactor_per_second_at_500_C": 12.1}, "log10_rate_of_the_fastest_reaction_per_site_per_second": {"r²SCAN+rVV10": [-16.2, -13.8, -12.0], "rev-vdW-DF2": [-14.6, -12.5, -10.8], "optB88-vdW": [-13.8, -11.8, -10.2], "HSE06-D3(BJ)": [-16.0, -13.7, -11.9], "ωB97M-V": [-16.7, -14.3, -12.4], "spread": [2.9, 2.5, 2.2]}, "other_reactions": [{"equation": "AsH₃ → AsH₂* + H*, with the H going to the face's O, opening one of the face's Si–O bonds", "r²SCAN+rVV10": {"top_eV": 1.81, "reaction_energy_eV": 0.62}, "notes_on_the_results": {"doubts": ["At 500 °C its product mostly falls back."]}}]}}, "comparison": {"about": "These are calculated steps on ideal slabs, and no forecast of whether or where a film grows, even where the methods agree. A rule that we built on such steps called 22 of 50 published cases of selective deposition rightly (44%), where always saying “no selectivity” gets 25. What follows comes from the same states as the rates above. The precursor's uptake is how often an empty site gains it for at least a second. Where the bound molecule stays that long, every collision is assumed to count, less any that a calculated saddle before that state turns back. Otherwise it's the collisions times the chance of its likeliest reaction that leaves its central atom there. It has a range where a product can fall back or carry that atom off, or where the whole molecule, if it ignored its neighbours, would fill most sites but leaves within a second, as the further step that uses that state up takes a second or no time. Where r²SCAN+rVV10 has a by-product leave within that second, its calculated exit is the further step, and gives no range.", "log10_of_the_precursor's_uptake_on_H-terminated Ge_over_that_on_SiO₂": {"r²SCAN+rVV10": ["1.8 to 5.8", "1.6 to 5.1", "1.5 to 4.5"], "rev-vdW-DF2": ["3.0 to 5.7", "2.7 to 5.1", "2.4 to 4.5"], "optB88-vdW": ["3.3 to 5.3", "3.0 to 4.6", "2.7 to 4.2"], "HSE06-D3(BJ)": ["1.2 to 5.7", "1.1 to 5.0", "1.0 to 4.5"], "ωB97M-V": ["-0.6 to 2.8", "-0.4 to 2.5", "-0.3 to 2.2"], "spread": [3.9, 3.4, 3.0]}, "at_500_C": "By r²SCAN+rVV10, on H-terminated Ge the precursor is taken up by reacting (Ge–H* + AsH₃ → Ge–AsH₂* + H₂), at about 10^-9 s⁻¹. On H-terminated Ge that reaction may have an easier way than the one that is given, so the rate may be too low. On H-terminated Ge every H is taken to stay, but some may leave as H₂ at this temperature, and the uptake at the freed atoms, which is left out, could be far faster and so overturn any lead of the other face's. On SiO₂ the precursor is taken up by reacting (O–H* + AsH₃ → O–AsH₂* + H₂), at under 10^-10 s⁻¹. Its calculated uptake is at least tenfold faster on H-terminated Ge by r²SCAN+rVV10, rev-vdW-DF2, optB88-vdW and HSE06-D3(BJ), but left undecided between the two by ωB97M-V. It's under 10^-4 s⁻¹ on both by all 5 methods."}, "run_times": {"about": "Measured hours of all the calculations that this pair draws on, most of which other records share. A card is a GPU.", "programs": ["dft", "dft", "PET-MAD-S 1.6.0", "dft-python", "simple-dftd3 1.7"], "r²SCAN+rVV10": {"core_hours": 154.93}, "rev-vdW-DF2": {"core_hours": 10.79}, "optB88-vdW": {"core_hours": 7.72}, "HSE06-D3(BJ)": {"core_hours": 40.63}, "ωB97M-V": {"core_hours": 231.49, "card_hours": 0.01}, "searches, and other runs": {"core_hours": 182.08, "card_hours": 0.1}}}